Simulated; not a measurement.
{"formula": "ScTaAl2", "space_group": "P4/mmm", "property": "optical response and colour of a metal", "method": {"name": "r²SCAN", "program": "dft", "known_error": "In our tests on 21 metals, its reflectance near 633 nm missed the measured one by 4 percentage points in the median, but by 19 to 28 in copper, TiN and AuAl₂, and in an earlier test by 38 in VN."}, "notes": ["The spectrum is that of independent particles, without local fields or spin–orbit coupling. The free electrons' damping isn't calculated, but taken as 0.1 eV. The transitions between bands are smeared by 0.1 eV, and their lifetimes, which would smooth peaks and dips, are left out.", "A reflectance is a flat surface's at normal incidence, and the colour is that of its mirror reflection in daylight. They and ε are means over polarisations. The film is free-standing and has that mean ε, and the sunlight is AM1.5G. The sphere is far smaller than the wavelength, and a value for a range is a mean over photon energy.", "These are the figures of the magnetic order that is given, and can change much with that order. The plasma energy and colour can be far off if the moments are false.", "The lowest plasmon is taken as the first energy at which ε₁ rises through zero with an ε₂ under 2, or under 5 if that zero is sharp. The strongest peak of energy loss can lie far higher. Over 8 eV ε₁ often grazes zero, so the plasmon can be many eV wide, and another zero could have counted. Its energy hasn't been tested against measurement.", "The remaining notes are on the crystal's structure and ground state.", "r²SCAN can give a metal moments that are too large, or that the real one lacks, and can choose the wrong order."], "caution": "The crystal's structure or ground state is in some doubt; see the notes after the results.", "values": {"unscreened_plasma_energy_of_free_electrons_eV": 4.09, "least_unscreened_plasma_energy_over_polarisations_eV": 2.73, "polarisation_of_plasmon_and_onset": "across c", "lowest_plasmon_eV": 16.98, "interband_onset_eV": null, "reflectance_percent": {"450 nm": 51, "550 nm": 51, "633 nm": 54, "650 nm": 53}, "permittivity_at_633_nm": {"ε1": 1.5, "ε2": 21}, "interband_ε2": {"0.5 eV": 52, "0.75 eV": 47, "1 eV": 33, "1.25 eV": 23, "1.5 eV": 21, "2 eV": 21, "3 eV": 15, "5 eV": 7.4}, "colour_CIELAB": {"L*": 77, "a*": 0, "b*": 1, "C*": 1}, "sunlight_absorbed_by_an_opaque_piece_percent": 43, "daylight_through_a_10_nm_film_percent": 23, "width_of_hyperbolic_range_eV": 0.0, "absorption_of_a_small_sphere_in_water_um2_per_um3": {"400 to 700 nm": 14, "700 to 1350 nm": 6.0}, "mean_interband_ε2_from_800_to_2500_nm": 34}, "structure": {"cell": {"a": 2.889, "c": 8.499}, "sites": [["Sc", "1a", 0, 0, 0], ["Ta", "1b", 0, 0, 0.5], ["Al", "2h", 0.5, 0.5, 0.2618]], "relaxed_in": "r²SCAN", "starting_structure": "a calculated one from the Alexandria database"}, "ground_state": {"method": "r²SCAN", "program": "dft", "energy_above_hull_meV_per_atom": 73, "magnetic_order": "antiferromagnetic", "kind_of_order_is_decided_in_this_method": false}, "notes_on_the_results": {"notes": ["The free electrons' plasma energy is 4.09 eV (4.6 across c and 2.7 along c). The plasmon is given for light polarised across c, where the crystal conducts best. That polarisation's ε₁ first rises through zero at 1.35 eV, but with an ε₂ of 21 that is too damped to count as a plasmon. The lowest zero that is sharp, or has little loss, is the plasmon at 16.98 eV.", "Up to 8 eV, the mean ε₂ of the transitions between bands has a local peak of 10 at 6.1 eV. For light polarised across c, the ε₂ of the transitions between bands is already over 1 at 0.3 eV, the lowest energy that is looked at, so no onset is given. A clear window, in which it stays under 1 just above the plasmon, is looked for only where the plasmon lies under 5 eV.", "At 633 nm, depending on the polarisation, it reflects 55% across c and 50% along c, a contrast of 5 points.", "Between 0.5 and 5 eV, a small sphere of it in water absorbs with its most prominent peak at 4.96 eV, where its cross-section for each volume is 60 μm² per μm³ and ε is −2.2 + 8.5i for the polarisation that absorbs most. The sphere's plasmon needs ε₁ near −3.5 and a small ε₂.", "From 4.79 eV to 6.16 eV, ε₁ is negative for one polarisation and positive for another, and that is the widest of several such stretches. But to count as hyperbolic it has to be larger in size than ε₂ in both, and no such range is 0.05 eV wide. Within that stretch it comes nearest at 5.97 eV, where ε is −2.1 + 10i across c and 2.1 + 9.7i along c.", "The remaining notes are on the crystal's structure and ground state.", "The magnetic order is undecided, since the lowest states are too close to rank with confidence."]}, "run_times": {"this_property": ["r²SCAN single point with independent-particle optics (8 atoms, 1,536 k-points, 768-point k-mesh for the optics, 95 bands, k·p interpolation between the k-points, spin-polarised): 56 s on 16 vCPUs (AMD EPYC)."]}}